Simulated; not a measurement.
{"material": "amorphous SiO₂/largely crystalline HfO₂ with an oxide layer of 50% Be and 50% Ti", "family": "dipole layers between amorphous silica and largely crystalline hafnia", "design": {"dopant": "Ti", "codopant": "Be", "share": 50}, "added_cations_1e14_per_cm2": {"Be": 3.63, "Ti": 3.63}, "method": "Learned potentials made this structure. NEP89 quenched the two films, and PET-MAD relaxed them, and then, with every mass set to 25 u, melted the middle of the stack at 5000 K, held it at 3200 K for 4.5 ps, cooled it to 1400 K in 9 ps and then to 100 K, and relaxed it. r²SCAN at 500 eV (PAW, Γ point, dipole correction) then relaxed it for up to 12 steps, towards 0.12 eV/Å. Atoms tagged 0 stayed where the potentials put them, and those tagged 2 moved as one body. The undoped stacks' and crystalline oxides' values were calculated beforehand in the DFT code, with the same PAW files. A threshold shift is the vacuum step of a blank, which is the same stack with a layer of HfO₂, less this stack's.", "check_against_measurements": "This method missed its check: for six elements, differences between mean shifts were 0.32 V off, where 0.25 was allowed and predicting no change gives 0.44. That supports a large change's direction, and not its size. The other quantities are unchecked. No measured shift was compared for Be. Measured with Ti alone, in other stacks: about +0.25 V for 1 nm of its oxide (Maeng et al., Applied Physics Letters 96, 082905, 2010).", "limits": "There is no silicon channel, gate metal or fixed charge, and the layer was put at the interface by hand. The potentials have no explicit long-range electrostatics. PET-MAD's energies favour large dipoles more than r²SCAN's do, so it probably exaggerates differences between layers. The slab's free faces can set its gap. The melt's height is fixed by an assumed volume for each oxide, which the added thickness mostly repeats.", "note": "This is one small glass. Its step scatters from glass to glass by 0.6 to 1.2 V, depending on the layer, so only the mean of many is a prediction. A state's shares are as the DFT code divides it among the atoms, and another division would give other shares.", "zero_of_the_shifts": "The blank only adds HfO₂ to HfO₂, which should shift nothing, yet its vacuum step lies 0.26 ± 0.05 V from that of the stack with no layer, for an unknown cause. So the zero of these shifts is unsure by about that much, and those from the blank were mostly more negative than the measured ones.", "threshold_shift_of_all_cells_V": {"mean": 0.081, "standard_error": 0.068, "cells": 128, "mean_from_the_stack_with_no_layer": 0.345}, "r2SCAN": {"vacuum_step_hafnia_less_silica_eV": -0.807, "slab_gap_eV": 2.962, "highest_filled_state_shares": {"Si": 0.0, "O": 0.95, "Hf": 0.05, "Ti": 0.0, "Be": 0.0}, "lowest_empty_state_shares": {"Si": 0.0, "O": 0.21, "Hf": 0.01, "Ti": 0.78, "Be": 0.0}, "threshold_shift_V": -0.721, "largest_force_left_eV_per_angstrom": 0.075, "dopants": {"Be": {"effective_coordination_number": 3.36, "oxygen_bond_angstrom": 1.593, "share_of_its_oxygens_on_Si": 0.5, "share_of_its_oxygens_on_Hf": 0.58}, "Ti": {"effective_coordination_number": 4.25, "oxygen_bond_angstrom": 1.87, "share_of_its_oxygens_on_Si": 0.27, "share_of_its_oxygens_on_Hf": 0.6}}, "Si_O_Si_bridges": 41, "oxygens_on_one_Si": 14, "O_O_bonds": 0}, "structure_from_the_learned_potentials": {"cell_angstrom": [10.5, 10.5, 28.0], "elements": "Si O O O O O O O O O Si O Si O O Si Si Si O O O O Si O O O O O Si O O Si O O O Si Si O O O O O O O O Si O Si O O Si Si Si O Si Si Si Si O O Si O O Si O O O Si O O Si O O O Hf Hf Hf O O Hf Hf O O O O Hf O O O Hf O O Hf O O O Hf O O Hf Hf Hf O Hf O O O O Hf O Hf O O O Hf Hf O O O O Hf O Hf O Hf O O O O Hf O O O O O O O Hf O O O O Hf Hf O O Ti Be Be O Be Be Ti O O O O O O O Ti Ti O O", "tags": "10111111100010110000100100100100111111000100100010111111100011001100011121121111111122221112121212122121122122222111212221212212122211211121122211111111111111111111", "positions_angstrom": [[6.753, 3.931, 11.074], [1.604, 3.578, 8.438], [9.033, 1.496, 9.588], [0.384, 3.006, 10.668], [6.564, 5.018, 12.225], [8.069, 9.622, 9.555], [7.205, 7.925, 11.46], [6.169, 4.51, 9.676], [5.518, 9.584, 10.425], [5.848, 6.997, 8.801], [1.526, 3.075, 6.905], [8.261, 9.441, 5.174], [9.414, 2.395, 10.867], [1.726, 1.472, 6.84], [9.861, 6.75, 11.66], [3.815, 5.18, 14.577], [8.939, 3.014, 5.82], [4.393, 4.19, 6.847], [9.164, 0.213, 7.297], [5.529, 4.785, 5.788], [3.887, 1.031, 10.124], [5.599, 0.946, 6.002], [9.341, 0.075, 5.679], [3.685, 9.054, 15.119], [7.541, 5.536, 7.358], [2.897, 3.779, 6.241], [4.382, 1.254, 12.749], [0.413, 10.182, 5.417], [8.28, 0.438, 8.617], [1.09, 6.889, 14.175], [4.138, 5.215, 8.08], [7.196, 8.347, 5.806], [1.848, 5.129, 10.803], [8.469, 6.881, 9.46], [0.872, 10.208, 10.16], [0.982, 10.047, 11.784], [1.475, 9.033, 9.226], [4.234, 5.987, 10.609], [1.435, 9.415, 7.657], [3.192, 10.084, 5.769], [8.231, 4.339, 5.116], [9.56, 1.678, 12.342], [5.116, 2.912, 7.543], [6.744, 0.899, 8.332], [10.295, 5.228, 9.377], [7.1, 5.345, 5.798], [7.702, 2.66, 6.844], [7.386, 6.855, 8.302], [3.033, 8.942, 9.72], [7.171, 6.848, 5.118], [0.97, 4.217, 9.783], [5.083, 5.669, 9.303], [4.34, 2.012, 11.321], [8.312, 3.566, 10.959], [4.234, 10.024, 9.574], [9.963, 6.677, 10.016], [7.069, 9.344, 10.796], [1.708, 10.411, 6.401], [7.702, 8.119, 7.335], [9.097, 1.572, 5.028], [1.87, 2.945, 15.471], [5.976, 2.464, 11.321], [4.488, 10.1, 7.998], [6.295, 1.896, 7.14], [0.587, 7.702, 9.449], [9.958, 9.662, 12.316], [5.653, 8.899, 5.824], [4.717, 10.113, 6.389], [10.487, 3.394, 6.331], [1.564, 0.853, 12.452], [3.306, 4.993, 11.474], [3.588, 5.4, 12.984], [4.581, 5.98, 22.972], [5.61, 1.35, 17.184], [7.35, 6.71, 13.016], [6.02, 9.483, 21.445], [7.15, 4.108, 15.314], [3.776, 6.672, 15.249], [8.755, 8.036, 13.908], [6.839, 0.807, 18.812], [2.248, 7.701, 18.838], [0.763, 2.447, 14.44], [3.322, 2.373, 18.838], [5.99, 5.827, 19.385], [2.14, 5.982, 22.92], [0.77, 2.482, 21.44], [9.832, 9.482, 22.972], [4.905, 0.733, 21.154], [4.09, 7.534, 18.412], [6.287, 1.06, 13.211], [5.178, 4.406, 14.982], [10.154, 7.732, 21.157], [4.195, 0.261, 16.074], [4.906, 7.731, 21.158], [6.224, 9.466, 19.268], [10.156, 4.233, 21.156], [9.827, 2.456, 17.585], [2.14, 2.483, 22.913], [8.933, 9.165, 16.575], [8.686, 4.231, 22.549], [6.023, 2.482, 21.45], [4.916, 3.212, 17.871], [9.832, 5.982, 22.971], [6.076, 7.648, 18.405], [1.153, 9.415, 19.276], [4.905, 4.231, 21.157], [2.181, 0.73, 20.958], [6.661, 4.22, 17.296], [0.771, 5.983, 21.446], [2.14, 9.486, 22.918], [3.433, 4.23, 22.546], [7.39, 2.485, 22.928], [7.433, 4.228, 20.965], [7.249, 2.596, 13.944], [2.019, 4.102, 18.747], [7.513, 9.075, 15.157], [7.433, 0.738, 20.965], [1.162, 3.366, 16.922], [7.432, 7.732, 20.964], [4.58, 9.481, 22.969], [3.434, 0.73, 22.543], [6.116, 2.599, 19.369], [6.02, 5.981, 21.447], [8.037, 5.569, 14.564], [3.434, 7.73, 22.547], [7.39, 9.486, 22.918], [0.62, 0.673, 17.261], [2.183, 4.234, 20.959], [9.161, 4.056, 18.474], [8.685, 7.732, 22.548], [9.834, 2.481, 22.969], [10.154, 0.732, 21.154], [2.536, 4.331, 15.019], [1.303, 5.962, 19.226], [4.581, 2.48, 22.972], [0.779, 2.434, 19.296], [8.398, 0.337, 14.265], [2.03, 0.748, 18.813], [7.39, 5.983, 22.92], [6.108, 7.764, 14.124], [8.6, 1.036, 18.21], [2.183, 7.732, 20.963], [0.77, 9.482, 21.444], [8.686, 0.732, 22.548], [6.002, 8.357, 16.495], [3.101, 1.882, 15.774], [0.011, 7.856, 13.02], [4.906, 7.894, 15.219], [0.586, 1.784, 13.098], [8.734, 2.731, 15.894], [8.916, 0.212, 12.724], [8.455, 1.827, 14.698], [0.186, 9.456, 16.68], [3.343, 10.219, 17.758], [7.885, 6.62, 18.021], [0.845, 9.356, 15.021], [1.4, 7.917, 16.959], [5.922, 0.012, 14.843], [3.579, 3.406, 11.238], [1.579, 8.601, 12.252], [7.625, 5.042, 18.729], [2.131, 7.925, 15.209], [7.432, 0.001, 11.937], [3.614, 4.691, 17.81]]}, "structure_after_r2SCAN": {"cell_angstrom": [10.5, 10.5, 28.0], "elements": "Si O O O O O O O O O Si O Si O O Si Si Si O O O O Si O O O O O Si O O Si O O O Si Si O O O O O O O O Si O Si O O Si Si Si O Si Si Si Si O O Si O O Si O O O Si O O Si O O O Hf Hf Hf O O Hf Hf O O O O Hf O O O Hf O O Hf O O O Hf O O Hf Hf Hf O Hf O O O O Hf O Hf O O O Hf Hf O O O O Hf O Hf O Hf O O O O Hf O O O O O O O Hf O O O O Hf Hf O O Ti Be Be O Be Be Ti O O O O O O O Ti Ti O O", "tags": "10111111100010110000100100100100111111000100100010111111100011001100011121121111111122221112121212122121122122222111212221212212122211211121122211111111111111111111", "positions_angstrom": [[6.683, 3.86, 11.057], [1.604, 3.578, 8.438], [9.034, 1.472, 9.607], [0.338, 2.987, 10.7], [6.428, 4.926, 12.216], [8.026, 9.614, 9.556], [7.102, 7.875, 11.462], [6.158, 4.504, 9.663], [5.458, 9.584, 10.429], [5.848, 6.997, 8.801], [1.526, 3.075, 6.905], [8.261, 9.441, 5.174], [9.374, 2.352, 10.916], [1.726, 1.472, 6.84], [9.824, 6.678, 11.626], [3.546, 5.093, 14.556], [8.939, 3.014, 5.82], [4.393, 4.19, 6.847], [9.164, 0.213, 7.297], [5.529, 4.785, 5.788], [3.79, 1.017, 10.07], [5.599, 0.946, 6.002], [9.341, 0.075, 5.679], [3.378, 8.932, 15.087], [7.541, 5.536, 7.358], [2.897, 3.779, 6.241], [4.216, 1.285, 12.688], [0.413, 10.182, 5.417], [8.28, 0.438, 8.617], [0.826, 6.77, 14.211], [4.138, 5.215, 8.08], [7.196, 8.347, 5.806], [1.784, 5.147, 10.724], [8.457, 6.895, 9.46], [0.769, 10.087, 10.186], [0.848, 9.931, 11.813], [1.437, 8.98, 9.215], [4.208, 5.986, 10.616], [1.435, 9.415, 7.657], [3.192, 10.084, 5.769], [8.231, 4.339, 5.116], [9.481, 1.618, 12.391], [5.116, 2.912, 7.543], [6.744, 0.899, 8.332], [10.205, 5.156, 9.347], [7.1, 5.345, 5.798], [7.702, 2.66, 6.844], [7.386, 6.855, 8.302], [2.992, 8.917, 9.717], [7.171, 6.848, 5.118], [0.905, 4.177, 9.768], [5.074, 5.671, 9.309], [4.245, 2.015, 11.25], [8.247, 3.502, 11.001], [4.183, 10.009, 9.561], [9.944, 6.621, 9.99], [7.012, 9.303, 10.784], [1.708, 10.411, 6.401], [7.702, 8.119, 7.335], [9.097, 1.572, 5.028], [1.68, 2.872, 15.597], [5.89, 2.4, 11.242], [4.488, 10.1, 7.998], [6.295, 1.896, 7.14], [0.585, 7.614, 9.394], [9.812, 9.596, 12.352], [5.653, 8.899, 5.824], [4.717, 10.113, 6.389], [10.487, 3.394, 6.331], [1.454, 0.725, 12.481], [3.22, 4.999, 11.426], [3.344, 5.364, 12.966], [4.108, 5.792, 23.01], [5.32, 0.999, 17.23], [7.091, 6.649, 13.046], [5.547, 9.296, 21.484], [6.848, 4.013, 15.332], [3.517, 6.558, 15.279], [8.501, 7.955, 13.897], [6.498, 0.62, 18.889], [1.798, 7.513, 18.879], [0.693, 2.189, 14.561], [2.919, 2.175, 18.947], [5.554, 5.684, 19.419], [1.666, 5.794, 22.959], [0.296, 2.295, 21.478], [9.359, 9.294, 23.01], [4.432, 0.545, 21.192], [3.64, 7.388, 18.414], [6.086, 0.95, 13.177], [4.911, 4.302, 14.881], [9.681, 7.545, 21.196], [3.909, 0.088, 16.091], [4.433, 7.544, 21.197], [5.802, 9.28, 19.303], [9.682, 4.045, 21.194], [9.455, 2.351, 17.632], [1.666, 2.295, 22.952], [8.608, 9.03, 16.605], [8.212, 4.043, 22.587], [5.55, 2.294, 21.488], [4.44, 2.88, 17.791], [9.359, 5.794, 23.01], [5.62, 7.492, 18.408], [0.723, 9.242, 19.284], [4.432, 4.043, 21.196], [1.708, 0.542, 20.996], [6.185, 3.94, 17.275], [0.298, 5.795, 21.484], [1.666, 9.298, 22.957], [2.96, 4.042, 22.584], [6.917, 2.297, 22.966], [6.96, 4.04, 21.003], [6.974, 2.498, 13.958], [1.676, 3.929, 18.83], [7.224, 8.983, 15.162], [6.96, 0.55, 21.003], [0.851, 3.255, 16.98], [6.959, 7.544, 21.002], [4.107, 9.294, 23.008], [2.96, 0.543, 22.582], [5.643, 2.368, 19.374], [5.546, 5.793, 21.486], [7.703, 5.522, 14.637], [2.961, 7.543, 22.585], [6.917, 9.298, 22.957], [0.25, 0.552, 17.279], [1.71, 4.046, 20.998], [8.701, 3.911, 18.514], [8.212, 7.544, 22.586], [9.36, 2.293, 23.007], [9.681, 0.544, 21.192], [2.266, 4.249, 15.023], [0.886, 5.772, 19.246], [4.108, 2.292, 23.01], [0.364, 2.271, 19.324], [8.174, 0.252, 14.29], [1.618, 0.579, 18.852], [6.917, 5.795, 22.959], [5.822, 7.685, 14.116], [8.243, 0.93, 18.253], [1.71, 7.544, 21.002], [0.297, 9.294, 21.482], [8.213, 0.544, 22.586], [5.628, 8.304, 16.499], [3.034, 1.956, 16.047], [-0.191, 7.768, 13.036], [4.611, 7.796, 15.209], [0.486, 1.627, 13.181], [8.463, 2.651, 15.893], [8.766, 0.153, 12.765], [8.17, 1.741, 14.719], [-0.137, 9.327, 16.722], [2.898, 10.094, 17.699], [7.349, 6.389, 17.889], [0.576, 9.241, 15.073], [1.029, 7.751, 16.982], [5.645, -0.092, 14.787], [3.524, 3.428, 11.146], [1.408, 8.483, 12.306], [7.111, 4.839, 18.684], [1.837, 7.798, 15.272], [7.335, -0.045, 11.939], [3.262, 4.462, 17.851]]}, "run_times": ["melt and quench of 2 cells with the learned potential PET-MAD, 64 runs (164 atoms): 2,217 to 6,527 s each on 4 vCPUs (AMD EPYC, Intel Xeon).", "r²SCAN relaxation, 128 runs (164 atoms): 104 to 839 s each on 16 vCPUs (AMD EPYC, Intel Xeon).", "HSE06 single point, 4 runs (164 atoms): 380 to 562 s each on 16 vCPUs (AMD EPYC)."]}